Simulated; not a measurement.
{"formula": "Cs4RbAg3F12", "space_group": "I4/mmm", "property": "magnetic ground state among collinear orders", "method": {"name": "r²SCAN", "program": "dft", "known_error": "On oxides and halides that come out as metals without a U in our tests, it told rightly whether a magnet has a net moment or is an antiferromagnet in 25 of 44, and gave moments to 32 of 38 that have no magnetic order. Its competing phases and elements may have used any of our builds. Put on one zero, their energies agreed within 0.13 meV per atom in nine of ten, but about one magnetic run in fifty ended in another state."}, "notes": ["The moments are spins alone, and a site's is that within a sphere whose radius is about 0.4 of its atom's shortest bond.", "A label such as Ag2 counts that element's sites, in the structure's order.", "Without a U, r²SCAN can turn an insulating oxide or halide with moments into a metal.", "r²SCAN can give a metal moments that are too large, or that the real one lacks, and can choose the wrong order."], "caution": "Some of these results are doubtful; see the notes after them.", "structure": {"cell": {"a": 9.131, "c": 9.142}, "sites": [["Cs", "8f", 0.25, 0.25, 0.25], ["Rb", "2a", 0, 0, 0], ["Ag", "2b", 0, 0, 0.5], ["Ag", "4c", 0, 0.5, 0], ["F", "4d", 0, 0.5, 0.25], ["F", "4e", 0, 0, 0.2824], ["F", "8i", 0.2782, 0, 0], ["F", "8j", 0.2388, 0.5, 0]], "relaxed_in": "r²SCAN", "starting_structure": "a calculated one from the Alexandria database"}, "values": {"magnetic_order": "ferrimagnetic", "kind_of_order_is_decided_in_this_method": false, "net_moment_μB_per_formula_unit": 2.0, "magnetisation_T": 0.061, "site_moments_μB": {"Ag2": 0.68, "Ag1": -0.35, "F4": 0.09, "F1": 0.17, "F3": 0.13, "F2": -0.09}, "spin_polarisation_at_fermi_level_percent": -16, "whole_band_gap_of_the_insulating_spin_eV": 0.41, "list_of_orders": [{"order": "spins opposed in all of the Ag–Ag pairs at 4.56 Å (0.4 μB on Ag)", "energy_meV_per_magnetic_atom": -27}, {"order": "the ground state's order (spins opposed in 2/3 of the Ag–Ag pairs at 4.56 Å)", "energy_meV_per_magnetic_atom": -24}, {"order": "spins opposed in 1/3 of the Ag–Ag pairs at 4.56 Å", "energy_meV_per_magnetic_atom": -14.4}, {"order": "parallel spins", "energy_meV_per_magnetic_atom": 0}]}, "ground_state": {"method": "r²SCAN", "program": "dft", "energy_above_hull_meV_per_atom": 13}, "notes_on_the_results": {"notes": ["By their coarse meshes of k-points, the list's energies can be several meV off.", "The polarisation is averaged over about 0.1 eV, and is negative since it favours the minority spin.", "The crystal's relaxation began in space group Im-3m with 20 atoms in the primitive cell, and didn't keep that symmetry.", "The magnetic order is undecided, since the lowest states are too close to rank with confidence. One of them has opposed spins and no net moment, and the values are for another. Spins are opposed in all of the Ag1–Ag2 pairs at 4.57 Å and in none of the Ag2–Ag2 pairs at 4.57 Å. The pairs that F bridges at over 140° are Ag–F–Ag at 4.57 Å (180°), 2/3 opposed.", "This is the lowest state found from 13 collinear starts. The list's distances and energies, per Ag, are from rougher runs with fewer k-points, on the structure relaxed from parallel spins. With the two compared states relaxed and with the full k-points, this state lies 51 meV per Ag below parallel spins. The order that is lowest in the list was relaxed too, and ended clearly higher. The list leaves out the state without moments, which lies at +20.", "This order ends lower than in the list, after a relaxation that shifts atoms by up to 0.10 Å.", "It is a half-metal, with its gap in the majority spin. The polarisation's average reaches an edge of that gap, so the polarisation isn't a half-metal's 100% in the other spin, and the crystal may only be near one."]}}